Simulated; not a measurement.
{"formula": "Sc2ZrPt", "space_group": "Cmcm", "property": "electric field gradients and quadrupole couplings", "method": {"name": "r²SCAN", "program": "dft", "known_error": "These runs use the DFT code's usual PAW data, as the ground state did."}, "notes": ["The gradients are for atoms at rest. Vzz is the tensor's principal value of largest size. A coupling is the size of eQVzz/h, for the isotope's tabulated quadrupole moment Q (Stone, IAEA, INDC(NDS)-0833, 2021).", "Spin–orbit coupling is left out, which can move the gradients at and beside Pt. In our tests it moved some heavy elements' by next to nothing, and Bi's in Bi₂Se₃ by over half.", "We haven't compared a gradient at Pt with measurement, so the known error doesn't cover it.", "The gradients are those of the magnetic state, whose order, uneven filling of the orbitals or slight distortion can give a site a gradient or an asymmetry that the structure's symmetry forbids. Where it makes a site's atoms differ, the largest is given. An NQR line leaves out the hyperfine field of that order, which would split it."], "caution": "Some of these results are doubtful; see the notes after them.", "values": {"sites": {"Sc": {"Vzz_1e21_V_per_m2": -2.06, "asymmetry": 0.02, "isotope": "45Sc", "quadrupole_coupling_size_MHz": 11.0, "highest_NQR_line_MHz": 2.35}, "Zr": {"Vzz_1e21_V_per_m2": 8.48, "asymmetry": 0.98, "isotope": "91Zr", "quadrupole_coupling_size_MHz": 36.1, "highest_NQR_line_MHz": 9.58}, "Pt": {"Vzz_1e21_V_per_m2": 33.2, "asymmetry": 0.46, "Vzz_axis": "along a"}}}, "structure": {"cell": {"a": 3.428, "b": 11.435, "c": 8.781}, "sites": [["Sc", "8f", 0, 0.1326, 0.0622], ["Zr", "4c", 0, 0.4404, 0.25], ["Pt", "4c", 0, 0.7478, 0.25]], "relaxed_in": "r²SCAN", "starting_structure": "a calculated one from the Alexandria database"}, "ground_state": {"method": "r²SCAN", "program": "dft", "energy_above_hull_meV_per_atom": 110, "magnetic_order": "ferromagnetic", "kind_of_order_is_decided_in_this_method": false}, "notes_on_the_results": {"notes": ["By Löwdin's projections in the DFT code, Pt's d orbitals hold 8.96 electrons, and dxy + dx²−y² − (dxz + dyz)/2 − dz² is −0.03, with z along the axis of Vzz. These counts move charge from anions to cations, so they compare only between sites with like neighbours, and to about 0.03 electron. A positive imbalance makes Vzz more positive, but uneven p orbitals, which aren't counted, often outweigh it.", "The gradient at Pt is what is left of large parts that cancel.", "At Sc and Zr, a coarser mesh of k-points may change the gradient by up to a quarter, or by 0.04 × 10²¹ V/m² where it is small.", "Where the asymmetry is near 1, Vzz's sign and axis say little.", "The remaining notes are on the crystal's structure and ground state.", "The magnetic order is undecided, since the lowest states are too close to rank with confidence. DFT often gives a metal weak moments that the real one lacks, so this one's may not be real."]}, "run_times": {"this_property": ["r²SCAN single point with electric field gradients (8 atoms, 2,304 k-points, spin-polarised): 3.2 min on 16 vCPUs (Intel Xeon).", "r²SCAN single point with electric field gradients on a coarser k-mesh as a check (8 atoms, 1,176 k-points, spin-polarised): 2.4 min on 16 vCPUs (Intel Xeon).", "r²SCAN single point (8 atoms, 576 k-points, spin-polarised): 25 s on 16 vCPUs (AMD EPYC).", "Together these used 96 vCPU-minutes."]}}